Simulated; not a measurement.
{"formula": "Mo2O2(PO4)(P2O7)", "space_group": "P-1", "property": "relaxed structure and formation energy", "method": {"name": "r²SCAN+U (U = 2.7 eV on Mo)", "program": "dft", "known_error": "On oxides and halides with a U in our tests, it missed measured formation enthalpies by 0.03 eV per atom and volumes by 1% on average. Its competing phases and elements may have used any of our builds. Put on one zero, their energies agreed within 0.13 meV per atom in nine of ten, but about one magnetic run in fifty ended in another state."}, "notes": ["A learned potential took the relaxation's first steps, and DFT finished it. No distortion of lower symmetry was looked for, except any that an order of spins or orbitals brings, so the crystal may be unstable against one.", "The hull is built from a list of measured and predicted phases of these elements, in the same method. Most of those were relaxed by a learned potential and then loosely by DFT, which in a few left the potential's cell as it was.", "The energies of the metals with a U, and of O₂, F₂ and Cl₂, each have a shift that is fitted to measured formation enthalpies.", "A label such as Mo1 counts that element's sites, in the structure's order.", "The formation energy is relative to Mo's fitted energy, black P (measured enthalpies usually start from red P or else from white P, which lies higher) and O₂'s fitted energy.", "The gap in r²SCAN+U may be too narrow, but a U on Mo or W can also open a gap in a crystal that is really a metal.", "r²SCAN+U can choose the wrong magnetic order, or give one to a crystal that really has none.", "A U can give moments to a compound with one d electron that really has none, as it does the metal SrVO₃, and VO₂, whose ions really pair."], "caution": "Some of these results are doubtful; see the notes after them.", "values": {"formation_energy_eV_per_atom": -2.215, "energy_above_hull_meV_per_atom": 10, "band_gap_eV": 1.22, "gap_is_direct": true, "least_direct_gap_eV": 1.22, "density_g_per_cm3": 2.95, "volume_Å3_per_atom": 15.41, "magnetic_order": "ferromagnetic", "kind_of_order_is_decided_in_this_method": false, "net_moment_μB_per_formula_unit": 1.0, "dimensions_of_bonding": 3, "is_polar": false, "nearest_neighbours_Å": {"P–O": 1.48, "Mo–O": 1.66}, "neighbours": {"Mo1": "6 O (1 at 1.66 and 5 at 2.03 to 2.23 Å) [MoO₆ octahedron, uneven bonds, angles 81 to 99°]", "Mo2": "6 O (1 at 1.66 and 5 at 1.92 to 2.20 Å) [MoO₆ octahedron, uneven bonds, angles 82 to 98°]", "P1, P2 and P3": "4 O at 1.48 to 1.61 Å", "O1 and O2": "1 Mo at 1.66 Å", "O3, O4, O5, O6, O7, O8, O9 and O10": "1 P at 1.51 to 1.56 Å and 1 Mo at 1.92 to 2.04 Å (P–O–Mo 128 to 147°)", "O11 and O12": "1 P at 1.48 to 1.49 Å and 1 Mo at 2.20 to 2.23 Å (P–O–Mo 134 to 142°)", "O13": "2 P at 1.60 and 1.61 Å (121° apart)"}, "lowest_mixture_of_other_formulas": [{"formula": "Mo2P4O15", "space_group": "P2_1/c", "share_of_atoms": 0.583, "formation_energy_eV_per_atom": -2.276, "structure_is_from": "the Materials Project"}, {"formula": "Mo2O3(PO4)2", "space_group": "Pnma", "share_of_atoms": 0.417, "formation_energy_eV_per_atom": -2.151, "structure_is_by_analogy": true}], "energy_above_that_mixture_meV_per_atom": 9}, "structure": {"cell": {"a": 8.903, "b": 8.862, "c": 8.999, "alpha": 106.53, "beta": 110.92, "gamma": 109.62}, "sites": [["Mo", "2i", 0.1826, 0.1651, 0.3379], ["Mo", "2i", 0.1733, 0.515, 0.8422], ["P", "2i", 0.0167, 0.7637, 0.0156], ["P", "2i", 0.4211, 0.3275, 0.7642], ["P", "2i", 0.4197, 0.5922, 0.6533], ["O", "2i", 0.0318, 0.614, 0.3426], ["O", "2i", 0.0158, 0.8953, 0.6642], ["O", "2i", 0.1021, 0.1874, 0.1066], ["O", "2i", 0.1059, 0.4101, 0.9858], ["O", "2i", 0.1367, 0.7121, 0.9429], ["O", "2i", 0.1406, 0.9134, 0.2065], ["O", "2i", 0.2664, 0.3437, 0.7967], ["O", "2i", 0.2863, 0.4379, 0.4643], ["O", "2i", 0.3064, 0.6312, 0.7425], ["O", "2i", 0.3354, 0.1779, 0.577], ["O", "2i", 0.4436, 0.6834, 0.0899], ["O", "2i", 0.4447, 0.2433, 0.3317], ["O", "2i", 0.4718, 0.484, 0.233]], "relaxed_in": "r²SCAN+U (U = 2.7 eV on Mo)", "before_relaxation": {"source": "a calculated one from the Materials Project", "space_group": "P-1", "cell": {"a": 9.009, "b": 9.023, "c": 9.168, "alpha": 106.08, "beta": 110.98, "gamma": 110.67}, "sites": [["Mo", "2i", 0.1768, 0.1603, 0.3332], ["Mo", "2i", 0.1778, 0.5188, 0.8483], ["P", "2i", 0.0192, 0.7636, 0.0139], ["P", "2i", 0.4122, 0.3233, 0.7601], ["P", "2i", 0.4121, 0.5851, 0.6483], ["O", "2i", 0.031, 0.6123, 0.3383], ["O", "2i", 0.0349, 0.9219, 0.6893], ["O", "2i", 0.1024, 0.1913, 0.1078], ["O", "2i", 0.1039, 0.4113, 0.988], ["O", "2i", 0.1403, 0.7155, 0.9437], ["O", "2i", 0.1451, 0.9143, 0.2024], ["O", "2i", 0.2651, 0.3457, 0.8008], ["O", "2i", 0.2653, 0.4285, 0.4644], ["O", "2i", 0.313, 0.6363, 0.7474], ["O", "2i", 0.3172, 0.1708, 0.5746], ["O", "2i", 0.4503, 0.6872, 0.0969], ["O", "2i", 0.4505, 0.2576, 0.3468], ["O", "2i", 0.4781, 0.4909, 0.2415]]}}, "notes_on_the_results": {"notes": ["The lowest orders that were compared lie within 1 meV per magnetic atom of each other, so in this method the crystal would order only below about 10 K, if at all, unless other pairs of spins couple more strongly.", "Through its 6 O, each Mo shares corners with 5 P. Through its 4 O, P1 shares corners with 4 Mo. Through their 4 O, P2 and P3 each share corners with 3 Mo and 1 P (P–O–P 121°).", "The crystal lies 10 meV per atom above another structure of this formula, one from the Materials Project in space group P2_1/c. That structure has a formation energy of −2.225 eV per atom and 15.6 Å³ per atom, and is listed with 72 atoms in its primitive cell. On its own mesh of k-points, that structure's gap is 1.0 eV in r²SCAN+U (a full calculation may find another magnetic order, and a gap that differs by about 1 eV).", "The magnetic order is undecided, since the lowest states are too close to rank with confidence.", "The gap depends on the order: in r²SCAN+U and on the same k-points, another state, with opposed spins and no net moment, has a gap that is 0.16 eV wider.", "Occupations of the d shells' natural orbitals, out of 1 for each spin, with U = 2.7 eV on Mo: Mo1, majority 0.98, 0.42, 0.38, 0.37, 0.31 and minority 0.39, 0.31 × 2, 0.30, 0.14; Mo2, 0.43, 0.40, 0.39, 0.37, 0.31 in both spins.", "The electrons with a U may settle in several states, and this is the lowest that a search found in this cell.", "The band gap is direct, at the zone-boundary point k = (−0.5, 0.5, 0.5). Both edges of the gap belong to the majority spin. The conduction bands are as low at Γ, to within 0.01 eV. Here k is in the reciprocal axes of the conventional cell."]}, "run_times": {"relaxation_and_ground_state": ["The learned potential PET-MAD, first guess at the structure, which DFT may not use (36 atoms): 17 s on 4 vCPUs (Intel Xeon).", "r²SCAN+U single point, 28 runs: from 6 s (36 atoms, 18 k-points, light settings) to 2.6 min (36 atoms, 96 k-points, spin-polarised) on 16 vCPUs, summing to 15 min.", "r²SCAN+U search for the lowest filling of the orbitals, 2 runs (36 atoms, 8 k-points, spin-polarised, light settings): 18 s to 2.2 min each on 16 vCPUs (Intel Xeon).", "r²SCAN+U relaxation (36 atoms, 3×3×3 k-mesh, spin-polarised, 12 steps): 71 s on 16 vCPUs (Intel Xeon).", "r²SCAN+U single point with band energies, 2 runs (36 atoms, 96 k-points, spin-polarised): 95 s (bands at 97 k-points) and 1.9 min (bands at 32 k-points) on 16 vCPUs (Intel Xeon).", "Together these used 5.9 vCPU-hours."]}}